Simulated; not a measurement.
{"formula": "AgZnScF6", "space_group": "P-31c", "property": "band gap under pressure", "method": {"name": "r²SCAN, from cells of slightly less and more volume with the shape and atoms relaxed, at 0 K", "program": "dft", "known_error": "In our tests of r²SCAN on nine mostly stiff crystals without moments, the gap's dE/d ln V was on average 1.0 eV from the measured one and its dE/dP 7 meV per GPa, though a soft crystal's error per GPa can be many times that."}, "notes": ["The remaining notes are on the crystal's structure and ground state.", "r²SCAN puts Cu's and Ag's filled d levels too high, so such a compound's gap is typically 1 to 2 eV too narrow, and can close."], "structure": {"cell": {"a": 5.444, "c": 10.007}, "sites": [["Ag", "2b", 0, 0, 0], ["Zn", "2c", "1/3", "2/3", 0.25], ["Sc", "2d", "2/3", "1/3", 0.25], ["F", "12i", 0.0014, 0.3727, 0.642]], "relaxed_in": "r²SCAN", "starting_structure": "a calculated one from the Alexandria database"}, "values": {"gap_slope_with_pressure_meV_per_GPa": -57.7, "gap_slope_with_log_volume_eV": 2.46, "least_direct_gap_slope_with_log_volume_eV": 2.29, "hydrostatic_bulk_modulus_GPa": 42.6}, "ground_state": {"method": "r²SCAN", "program": "dft", "energy_above_hull_meV_per_atom": 49, "band_gap_eV": 3.18, "magnetic_order": "none"}, "notes_on_the_results": {"notes": ["With 2% less and more volume (steps of 0.02 in ln V), and the shape and atoms relaxed, the pressure changes by +0.89 and −0.82 GPa, which is a bulk modulus of 42.6 GPa. Each 1% of volume changes a by 0.04% and c by 0.91%.", "The r²SCAN gap changes by −48 meV when squeezed and by +51 meV when stretched, so dE/d ln V is 2.46 eV and dE/dP is −57.7 meV per GPa.", "The least direct gap changes by −44 meV when squeezed and by +47 meV when stretched, so its dE/d ln V is 2.29 eV and its dE/dP is −53.9 meV per GPa."]}, "run_times": {"this_property": ["r²SCAN relaxation in a fixed cell, 5 runs (18 atoms, 196 k-points): from 9 s (1 step) to 17 s (4 steps) on 16 vCPUs (AMD EPYC), summing to 54 s.", "r²SCAN single point with band energies, 3 runs (18 atoms, 48 k-points): from 12 s (bands at 31 k-points) to 13 s (bands at 30 k-points) on 4 vCPUs (AMD EPYC), summing to 38 s.", "Together these used 17 vCPU-minutes."]}}